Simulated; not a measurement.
{"formula": "ZrNiGa", "space_group": "P-62m", "property": "relaxed structure and formation energy", "method": {"name": "r²SCAN", "program": "dft", "known_error": "On alloys and other crystals with few anions or none in our tests, it missed measured formation enthalpies by 0.05 eV per atom and volumes by 1.5% on average."}, "notes": ["A learned potential took the relaxation's first steps, and DFT finished it. No distortion of lower symmetry was looked for, except any that an order of spins or orbitals brings, so the crystal may be unstable against one.", "The hull is built from a list of measured and predicted phases of these elements, in the same method. Most of those were relaxed by a learned potential and then loosely by DFT, which in a few left the potential's cell as it was.", "In our tests the cohesive energies of 22 transition metals missed by 0.4 eV per atom on average, and a compound carries its elements' errors in proportion.", "The states at the Fermi level are averaged over about 0.1 eV.", "A label such as Ni1 counts that element's sites, in the structure's order.", "The formation energy is relative to ω-Zr (lower in r²SCAN than its usual form), ferromagnetic fcc Ni and α-Ga."], "structure": {"cell": {"a": 6.851, "c": 3.442}, "sites": [["Zr", "3f", 0.4032, 0, 0], ["Ni", "1a", 0, 0, 0], ["Ni", "2d", "1/3", "2/3", 0.5], ["Ga", "3g", 0.7416, 0, 0.5]], "relaxed_in": "r²SCAN", "before_relaxation": {"source": "a calculated one from the Materials Project", "space_group": "P-62m", "cell": {"a": 6.858, "c": 3.433}, "sites": [["Zr", "3f", 0.4035, 0, 0], ["Ni", "1a", 0, 0, 0], ["Ni", "2d", "1/3", "2/3", 0.5], ["Ga", "3g", 0.741, 0, 0.5]]}}, "values": {"formation_energy_eV_per_atom": -0.691, "energy_above_hull_meV_per_atom": 0, "cohesive_energy_eV_per_atom": 5.09, "band_gap_eV": 0.0, "states_at_fermi_level_per_eV_per_atom": 0.29, "unenhanced_sommerfeld_coefficient_mJ_per_K2_per_mol_of_atoms": 0.68, "density_g_per_cm3": 7.82, "volume_Å3_per_atom": 15.54, "magnetic_order": "none", "dimensions_of_bonding": 3, "is_polar": false, "nearest_neighbours_Å": {"Ni–Ga": 2.47, "Zr–Ni": 2.7}, "neighbours": {"Zr": "5 Ni (4 at 2.70 and 1 at 2.76 Å), 6 Ga (2 at 2.89 and 4 at 2.97 Å) and 2 Zr at 3.44 Å", "Ni1": "6 Ga at 2.47 Å and 3 Zr at 2.76 Å", "Ni2": "3 Ga at 2.58 Å and 6 Zr at 2.70 Å", "Ga": "4 Ni (2 at 2.47 and 2 at 2.58 Å) and 6 Zr (2 at 2.89 and 4 at 2.97 Å)"}, "shortest_distances_of_other_pairs_Å": {"Ga–Ga": 3.07, "Ni–Ni": 3.44}, "lowest_mixture_of_other_formulas": [{"formula": "Ni2ZrGa", "space_group": "P6_3/mmc", "share_of_atoms": 0.667, "formation_energy_eV_per_atom": -0.606, "structure_is_from": "OQMD"}, {"formula": "ZrGa", "space_group": "I4_1/amd", "share_of_atoms": 0.333, "formation_energy_eV_per_atom": -0.724, "structure_is_from": "the Materials Project"}], "energy_above_that_mixture_meV_per_atom": -45}, "notes_on_the_results": {"notes": ["The Ni₂ZrGa in the mixture lies 66 meV per atom below a measured form, which is in space group Fm-3m (COD 1522464).", "Another structure of this formula, one built by analogy with a form of ZrPtGa, in space group P-62c, is level with the crystal, and has nearly the same volume.", "The relaxed crystal is itself among the listed phases, one from the Materials Project, and the Materials Project or the COD lists a sample in its space group.", "No lower state came from starting with parallel or opposed spins."]}, "run_times": {"relaxation_and_ground_state": ["r²SCAN single point, 10 runs: from 7 s (9 atoms, 250 k-points, light settings) to 55 s (9 atoms, 112 k-points, spin-polarised) on 4 vCPUs (AMD EPYC), summing to 5.5 min.", "r²SCAN single point, 2 runs (18 atoms, 180 k-points, spin-polarised, light settings): 51 to 87 s each on 16 vCPUs (Intel Xeon).", "r²SCAN relaxation (9 atoms, 396 k-points, 6 steps): 87 s on 4 vCPUs (AMD EPYC).", "r²SCAN single point with band energies (9 atoms, 432 k-points, bands at 158 k-points): 22 s on 16 vCPUs (Intel Xeon).", "Together these used 71 vCPU-minutes."]}}